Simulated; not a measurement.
{"title": "GeH₄(g) + Cl* → H* + GeH₃Cl(g), at a surface Si atom on Cl-covered Si(111)", "sort": "exchange with a surface group", "process": "epitaxy on Si from the vapour, or its doping, pretreatment or contamination", "equation": "GeH₄(g) + Cl* → H* + GeH₃Cl(g)", "surface": "Cl-covered Si(111): unreconstructed. Each dangling bond bears Cl. The site is a surface Si atom. In the equation, * marks a group on the surface.", "molecules": ["germane"], "series": [{"series": "exchange with a surface group, as the face changes (reaction: GeH₄(g) + Cl* → H* + GeH₃Cl(g); crystal: Si; cover of the other sites: Cl)", "what_changes": "the face", "here": "(111), at a surface Si atom"}, {"series": "exchange with a surface group, as the reaction changes (crystal: Si; face: (111); cover of the other sites: Cl; at a surface Si atom)", "what_changes": "the reaction", "here": "GeH₄(g) + Cl* → H* + GeH₃Cl(g)"}, {"series": "exchange with a surface group, as the crystal changes (reaction: GeH₄(g) + Cl* → H* + GeH₃Cl(g); face: (111); cover of the other sites: Cl)", "what_changes": "the crystal", "here": "Si, at a surface Si atom"}], "method": {"slab": "The slab has 8 atomic layers, and was built at the bulk's r²SCAN+rVV10 lattice constants. Its lowest two layers are held, as is the underside's ending of H. The top's reconstruction and cover were chosen, and weren't tested against others. For this record DFT relaxed all but the 27 held atoms of the slab's 90 (Si₇₂H₉Cl₉), in a periodic cell of 11.53 by 11.53 Å at 120° (1.15 nm²) that is 32.5 Å high.", "dft": "Plane-wave PAW DFT in our DFT code, with a cutoff of 510 eV (around which the plane waves fade out), a 2×2 mesh of k-points shifted from Γ by 0.5 and 0.5 of a step, Gaussian smearing of 0.02 eV and a dipole correction. Each gas is one molecule in a box, at the same cutoff. Structures were converged on r²SCAN+rVV10's own forces, to 0.03 eV/Å unless a doubt says otherwise, by our optimiser, in which a learned potential only chooses the next point. Each energy is then a single point with a search for lower electronic states, magnetic ones included. The values in HSE06-D3(BJ), rev-vdW-DF2 and RPBE are such single points on r²SCAN+rVV10's structures, and not those methods' own minima or saddles. RPBE has no dispersion term, so can put a state that dispersion binds, as it does a large adsorbed molecule, far too high.", "search": "Paths were searched with the potential PET-MAD (PET-MAD-S 1.6, learned from r²SCAN without spin), with D3(BJ) added. From 1 choice of reacting atoms it relaxed 112 poses with the bonds half made, tried to climb from 17 of them to saddles, and drove the bonds from 10 other starts, and found 11 paths, repeats included. 3 of the lowest paths were then tried in DFT. The record gives one that runs downhill from the gas if there is one, and otherwise the lowest, preferring those without side reactions. Each saddle has a negative curvature in DFT, and was followed down on both sides. A lower path, or another reaction altogether, may exist. Any barrier between the gas and the path's start wasn't searched for in DFT.", "clusters": "A value “on a cluster” is the slab's in HSE06-D3(BJ), plus the named method's less HSE06-D3(BJ)'s on H13ClGeSi4, which is cut from each structure around the reacting atoms, with H on its 9 cut bonds. A gas is its own cluster. Those runs are our DFT code's, all-electron and scalar-relativistic, with the functionals in x2c-TZVPPall with added diffuse functions, and with no counterpoise correction. CCSD(T) is on restricted Hartree–Fock orbitals, with a frozen core and frozen natural orbitals, in x2c-TZVPPall, and MP2 adds the step to x2c-QZVPPall with diffuse functions, without extrapolating. Whatever the cluster leaves out, such as most of a molecule's binding by dispersion, stays the hybrid's. As a test of the cut, the change from r²SCAN+rVV10 to HSE06-D3(BJ) in the barrier differs by 0.06 eV between cluster and slab, or 3% of that value.", "zero_point_terms": "They are harmonic, from the vibrations of 10 atoms at and around the reacting bonds, with all the others held. Each is for r²SCAN+rVV10's own states, and needn't suit a method whose value is between others.", "warnings": "The optimiser's points go through the program's interface for dynamics, which can warn of a trajectory's energy whenever the search jumps to an unrelated structure. A real change of electronic state at a given structure shows against its single point, and is then listed as a doubt."}, "known_errors": ["This sort of step hasn't been checked against measurements. Where 17 of our saddles' energies from the gas were set against experiments, mostly for small molecules on silicon and metals, r²SCAN+rVV10 was off by 0.38 eV on average (70% of their mean size), and too low in 16. On the same structures the error was 0.30 eV (55%) in rev-vdW-DF2, 0.28 eV (51%) in RPBE.", "In 94 random steps of this kind, a second search with two to four times the tries found a path more than 0.1 eV lower, or one with no barrier, in 6, where barriers averaged 1.0 eV. Six slower ones hadn't ended, and neither search can find a mechanism that wasn't among its routes.", "On our structures, mostly of non-metals, VASP's single points repeated 133 of r²SCAN+rVV10's barriers to 0.008 eV on average (1% of their mean size), and 159 reaction energies to 0.012 eV (1%). A finer k-mesh moved such values by under 0.01 eV on average (under 1%), and by 0.17 eV at most.", "Energies are electronic ones, extrapolated to no smearing, with no zero-point, thermal or entropy terms and no spin–orbit coupling. They hold for this slab and coverage, and the slab's size wasn't varied for this case."], "reacting_bonds": {"site_and_mechanism": "the two bonds swap partners", "bonds_to_form": ["H92–Si5", "Ge91–Cl89"], "bonds_to_break": ["H92–Ge91", "Si5–Cl89"]}, "outcome": "One saddle was found on the path.", "values": [{"quantity": "barrier", "definition": "The energy of the saddle less that of the adsorbed complex. The path itself starts 0.05 eV above the latter, and no barrier between those two was calculated.", "eV": {"r²SCAN+rVV10": 2.19, "CCSD(T) on a cluster": 2.43, "HSE06-D3(BJ)": 2.13, "rev-vdW-DF2": 2.05, "RPBE": 2.64, "ωB97M-V on a cluster": 2.35}, "agreement": "The slab's 3 methods with dispersion span 0.14 eV, or 6% of r²SCAN+rVV10's value.", "zero_point_term_to_add_eV": {"r²SCAN+rVV10": -0.01}}, {"quantity": "saddle's energy from the gas", "definition": "The energy of the saddle less that of the reactants apart. It's negative where the saddle lies below the gas's level.", "eV": {"r²SCAN+rVV10": 2.05, "CCSD(T) on a cluster": 2.25, "HSE06-D3(BJ)": 1.94, "rev-vdW-DF2": 1.91, "RPBE": 2.71, "ωB97M-V on a cluster": 2.18}, "agreement": "The slab's 3 methods with dispersion agree on the sign, and span 0.14 eV, or 7% of r²SCAN+rVV10's value. RPBE, without dispersion, has the same sign as r²SCAN+rVV10.", "zero_point_term_to_add_eV": {"r²SCAN+rVV10": 0.01}}, {"quantity": "reverse barrier", "definition": "The energy of the saddle less that of the path's end.", "eV": {"r²SCAN+rVV10": 2.06, "CCSD(T) on a cluster": 2.31, "HSE06-D3(BJ)": 2.03, "rev-vdW-DF2": 1.95, "RPBE": 2.68, "ωB97M-V on a cluster": 2.23}, "agreement": "The slab's 3 methods with dispersion span 0.11 eV, or 5% of r²SCAN+rVV10's value.", "zero_point_term_to_add_eV": {"r²SCAN+rVV10": -0.03}}, {"quantity": "largest rise", "definition": "Each method's own largest rise from one state to a later one, between the reactants and the products, among the states that it calculated. In r²SCAN+rVV10 it's from the adsorbed complex to the saddle.", "eV": {"r²SCAN+rVV10": 2.19, "CCSD(T) on a cluster": 2.43, "HSE06-D3(BJ)": 2.13, "rev-vdW-DF2": 2.05, "RPBE": 2.71, "ωB97M-V on a cluster": 2.35}, "agreement": "The slab's 3 methods with dispersion span 0.14 eV, or 6% of r²SCAN+rVV10's value.", "zero_point_term_to_add_eV": {"r²SCAN+rVV10": -0.01}}, {"quantity": "adsorption energy", "definition": "The energy of the adsorbed complex less that of the reactants apart. It's negative where the gas binds, before it reacts. Only places near the reacting sites were searched.", "eV": {"r²SCAN+rVV10": -0.14, "CCSD(T) on a cluster": -0.18, "HSE06-D3(BJ)": -0.19, "rev-vdW-DF2": -0.14, "RPBE": 0.07, "ωB97M-V on a cluster": -0.18}, "agreement": "The slab's 3 methods with dispersion agree on the sign, and span 0.05 eV, or 36% of r²SCAN+rVV10's value. RPBE, without dispersion, has the opposite sign to r²SCAN+rVV10.", "zero_point_term_to_add_eV": {"r²SCAN+rVV10": 0.02}}, {"quantity": "reaction energy", "definition": "The energy of the products apart less that of the reactants apart. It's negative where the step releases energy. The surface after was relaxed from this path's end, and may not be in its lowest form.", "eV": {"r²SCAN+rVV10": 0.22, "CCSD(T) on a cluster": 0.25, "HSE06-D3(BJ)": 0.24, "rev-vdW-DF2": 0.21, "RPBE": -0.07, "ωB97M-V on a cluster": 0.24}, "agreement": "The slab's 3 methods with dispersion agree on the sign, and span 0.03 eV, or 14% of r²SCAN+rVV10's value. RPBE, without dispersion, has the opposite sign to r²SCAN+rVV10.", "zero_point_term_to_add_eV": {"r²SCAN+rVV10": 0.03}}, {"quantity": "reaction energy before anything leaves", "definition": "The energy of the path's end less that of the reactants apart.", "eV": {"r²SCAN+rVV10": -0.01, "CCSD(T) on a cluster": -0.05, "HSE06-D3(BJ)": -0.08, "rev-vdW-DF2": -0.03, "RPBE": 0.03, "ωB97M-V on a cluster": -0.05}, "agreement": "The slab's 3 methods with dispersion agree on the sign, and span 0.07 eV.", "zero_point_term_to_add_eV": {"r²SCAN+rVV10": 0.04}}, {"quantity": "desorption energy of what leaves", "definition": "The energy of the products apart less that of the path's end. It includes the surface's relaxation afterwards, and no barrier to it was searched for.", "eV": {"r²SCAN+rVV10": 0.24, "CCSD(T) on a cluster": 0.3, "HSE06-D3(BJ)": 0.33, "rev-vdW-DF2": 0.25, "RPBE": -0.1, "ωB97M-V on a cluster": 0.3}, "agreement": "The slab's 3 methods with dispersion agree on the sign, and span 0.09 eV, or 38% of r²SCAN+rVV10's value. RPBE, without dispersion, has the opposite sign to r²SCAN+rVV10.", "zero_point_term_to_add_eV": {"r²SCAN+rVV10": -0.01}}], "rate_constants": {"about": "log₁₀ of rates in s⁻¹ over one saddle at one site, by harmonic transition-state theory. Each takes its method's energies, and r²SCAN+rVV10's quantum vibrations of the atoms that the zero-point terms cover, with those under 50 cm⁻¹ raised to that. The spread is that of the methods with dispersion. It isn't the whole error, since tunnelling, other paths, anharmonic motion and the other atoms' entropy are left out. None is given where a barrier is too low for the theory, or from a molecule that the method binds by under 3kT. They haven't been checked against measurements, and aren't rates of growth or etching.", "tables": [{"of": "From the gas over the saddle. It's for a free site and an ideal gas at 1 Torr, and holds while adsorbed molecules mostly desorb again. None is given where they would mostly fill the site.", "rates": [{"celsius": 400, "log10_per_second": {"r²SCAN+rVV10": -13.3, "CCSD(T) on a cluster": -14.9, "HSE06-D3(BJ)": -12.6, "rev-vdW-DF2": -12.3, "RPBE": -18.3, "ωB97M-V on a cluster": -14.3}, "spread_in_decades": 2.6}, {"celsius": 600, "log10_per_second": {"r²SCAN+rVV10": -9.7, "CCSD(T) on a cluster": -10.9, "HSE06-D3(BJ)": -9.1, "rev-vdW-DF2": -8.9, "RPBE": -13.5, "ωB97M-V on a cluster": -10.4}, "spread_in_decades": 2.0}, {"celsius": 800, "log10_per_second": {"r²SCAN+rVV10": -7.3, "CCSD(T) on a cluster": -8.3, "HSE06-D3(BJ)": -6.8, "rev-vdW-DF2": -6.7, "RPBE": -10.4, "ωB97M-V on a cluster": -7.9}, "spread_in_decades": 1.6}, {"celsius": 1000, "log10_per_second": {"r²SCAN+rVV10": -5.7, "CCSD(T) on a cluster": -6.5, "HSE06-D3(BJ)": -5.3, "rev-vdW-DF2": -5.2, "RPBE": -8.3, "ωB97M-V on a cluster": -6.2}, "spread_in_decades": 1.3}]}, {"of": "Backwards from the path's end over the saddle. The molecule can desorb instead, so this doesn't rank gases by how readily they react.", "rates": [{"celsius": 400, "log10_per_second": {"r²SCAN+rVV10": -4.0, "CCSD(T) on a cluster": -5.8, "HSE06-D3(BJ)": -3.7, "rev-vdW-DF2": -3.1, "RPBE": null, "ωB97M-V on a cluster": -5.2}, "spread_in_decades": 2.7}, {"celsius": 600, "log10_per_second": {"r²SCAN+rVV10": null, "CCSD(T) on a cluster": -1.9, "HSE06-D3(BJ)": -0.3, "rev-vdW-DF2": 0.2, "RPBE": null, "ωB97M-V on a cluster": -1.5}}, {"celsius": 800, "log10_per_second": {"r²SCAN+rVV10": null, "CCSD(T) on a cluster": 0.5, "HSE06-D3(BJ)": 1.8, "rev-vdW-DF2": null, "RPBE": null, "ωB97M-V on a cluster": 0.9}}]}]}, "states": {"about": "All of these are r²SCAN+rVV10's, unless a key names another method. An atom's number is its place in the cell, and a bonded neighbour is any atom within about 1.3 times the sum of the covalent radii, which at a saddle can be a mere contact. Energies count from the surface before the step, with any arriving gas far away. An imaginary wavenumber is from DFT's curvature along a direction that the optimiser's model gave, so its size is a lower limit. Stiff vibrations are the harmonic ones above 1300 cm⁻¹, of the atoms around the reacting bonds alone. Bader's charges are left out where their basins were doubtful, and on a slab with covalent bonds between like atoms, where their signs can mislead. Löwdin's are on another scale, and are too positive by the electrons that their orbitals miss, as their mean shows. A slab's gap and edges are those of the whole thin slab at its k-points, surface states and underside included, so they aren't the material's own. Those points omit Γ, so they can overstate even the slab's gap, and serve only to compare states. Where a molecule has no bound empty level, its LUMO is a state of its box. The dipole is the whole cell's, and is positive where its positive end is on top.", "in_order": [{"state": "the surface before the step", "is": "a minimum", "lengths_Å": {"Si5–Cl89": 2.06}, "bonded_neighbours_Å": {"Si5": "Cl89 2.06, Si14 2.35, Si18 2.35, Si17 2.35", "Cl89": "Si5 2.06"}, "loewdin_charges_e": {"Si5": 0.4, "Cl89": -0.2, "mean of all atoms": 0.04}, "gap_eV": {"r²SCAN+rVV10": 1.18, "HSE06-D3(BJ)": 1.61}, "band_edges_from_the_vacuum_eV": {"r²SCAN+rVV10": {"highest_filled": -6.02, "lowest_empty": -4.83}, "HSE06-D3(BJ)": {"highest_filled": -6.34, "lowest_empty": -4.73}}, "dipole_e_Å": -0.7}, {"state": "the arriving gas", "is": "a molecule of GeH₄", "lengths_Å": {"H92–Ge91": 1.52}, "stiff_vibrations_per_cm": [2165, 2175, 2176, 2176], "bonded_neighbours_Å": {"Ge91": "H92 1.52, H95 1.52, H94 1.52, H93 1.52", "H92": "Ge91 1.52"}, "loewdin_charges_e": {"Ge91": 0.39, "H92": -0.04, "mean of all atoms": 0.04}, "homo_lumo_gap_eV": {"r²SCAN+rVV10": 8.5, "HSE06-D3(BJ)": 8.66}}, {"state": "the adsorbed complex", "is": "a minimum off the path, the lowest that was found with the gas whole, which may lie at another site", "energy_eV": -0.14, "lengths_Å": {"H92–Ge91": 1.52, "Ge91–Cl87": 3.89, "Ge91–Cl84": 3.91}, "stiff_vibrations_per_cm": [2157, 2168, 2170, 2171], "bonded_neighbours_Å": {"Cl84": "Si4 2.06", "Cl87": "Si8 2.06", "Ge91": "H93 1.52, H94 1.52, H92 1.52, H95 1.52", "H92": "Ge91 1.52"}, "loewdin_charges_e": {"Cl84": -0.19, "Cl87": -0.19, "Ge91": 0.37, "H92": -0.04, "mean of all atoms": 0.04}, "gap_eV": {"r²SCAN+rVV10": 1.18, "HSE06-D3(BJ)": 1.61}, "dipole_e_Å": -0.71}, {"state": "the path's start", "is": "a minimum", "energy_eV": -0.09, "lengths_Å": {"H92–Si5": 4.78, "Ge91–Cl89": 4.34, "H92–Ge91": 1.52, "Si5–Cl89": 2.06}}, {"state": "the saddle", "is": "a saddle", "energy_eV": 2.05, "lengths_Å": {"H92–Si5": 1.68, "Ge91–Cl89": 2.5, "H92–Ge91": 1.97, "Si5–Cl89": 2.23}, "angles_deg": {"Ge91–H92–Si5": 129, "Cl89–Si5–H92": 76, "H92–Ge91–Cl89": 65, "Si5–Cl89–Ge91": 88}, "imaginary_wavenumber_per_cm": 407, "stiff_vibrations_per_cm": [1378, 2119, 2178, 2233], "bonded_neighbours_Å": {"Si5": "H92 1.68, Cl89 2.23, Si17 2.36, Si14 2.37, Si18 2.45", "Cl89": "Si5 2.23, Ge91 2.50", "Ge91": "H94 1.51, H93 1.52, H95 1.53, Cl89 2.50", "H92": "Si5 1.68"}, "loewdin_charges_e": {"Si5": 0.35, "Cl89": -0.16, "Ge91": 0.58, "H92": -0.15, "mean of all atoms": 0.04}, "gap_eV": {"r²SCAN+rVV10": 1.15, "HSE06-D3(BJ)": 1.57}, "dipole_e_Å": -0.34}, {"state": "the path's end", "is": "a minimum", "energy_eV": -0.01, "lengths_Å": {"H92–Si5": 1.49, "Ge91–Cl89": 2.16, "H92–Ge91": 3.7, "Si5–Cl89": 4.28}, "stiff_vibrations_per_cm": [2165, 2181, 2189, 2189], "bonded_neighbours_Å": {"Si5": "H92 1.49, Si14 2.35, Si17 2.35, Si18 2.35", "Cl89": "Ge91 2.16", "Ge91": "H93 1.52, H94 1.52, H95 1.52, Cl89 2.16", "H92": "Si5 1.49"}, "loewdin_charges_e": {"Si5": 0.17, "Cl89": -0.28, "Ge91": 0.63, "H92": -0.01, "mean of all atoms": 0.04}, "gap_eV": {"r²SCAN+rVV10": 1.2, "HSE06-D3(BJ)": 1.63}, "dipole_e_Å": -0.52}, {"state": "the surface after the step", "is": "a minimum", "lengths_Å": {"H92–Si5": 1.49}, "stiff_vibrations_per_cm": [2186], "bonded_neighbours_Å": {"Si5": "H92 1.49, Si18 2.35, Si14 2.35, Si17 2.35", "H92": "Si5 1.49"}, "loewdin_charges_e": {"Si5": 0.17, "H92": -0.01, "mean of all atoms": 0.04}, "gap_eV": {"r²SCAN+rVV10": 1.2, "HSE06-D3(BJ)": 1.63}, "band_edges_from_the_vacuum_eV": {"r²SCAN+rVV10": {"highest_filled": -5.97, "lowest_empty": -4.77}, "HSE06-D3(BJ)": {"highest_filled": -6.29, "lowest_empty": -4.66}}, "dipole_e_Å": -0.66}, {"state": "the leaving gas", "is": "a molecule of GeH₃Cl", "lengths_Å": {"Ge91–Cl89": 2.15}, "stiff_vibrations_per_cm": [2167, 2184, 2184], "bonded_neighbours_Å": {"Cl89": "Ge91 2.15", "Ge91": "H95 1.52, H94 1.52, H93 1.52, Cl89 2.15"}, "loewdin_charges_e": {"Cl89": -0.29, "Ge91": 0.65, "mean of all atoms": 0.05}, "homo_lumo_gap_eV": {"r²SCAN+rVV10": 6.64, "HSE06-D3(BJ)": 7.32}}]}, "structures": {"about": "Positions in Å of the reacting groups and the atoms that hold them, with the vacuum along +z. The slab is periodic in its plane, so two bonded atoms may be printed a cell apart. The minima and saddles are r²SCAN+rVV10's.", "the path's start": "Si5 1.92 5.55 17.67; Si14 1.92 3.33 16.90; Si17 0.00 6.66 16.90; Si18 3.85 6.66 16.90; Cl89 1.93 5.55 19.73; Ge91 -0.01 4.35 23.43; H92 0.00 4.46 21.91; H93 -1.27 3.63 23.88; H94 1.21 3.57 23.89; H95 0.02 5.75 24.03", "the saddle": "Si5 1.79 5.47 17.96; Si14 1.92 3.33 16.95; Si17 -0.01 6.63 16.96; Si18 3.73 6.61 16.97; Cl89 2.66 6.29 19.84; Ge91 1.11 4.81 21.12; H92 0.85 4.78 19.16; H93 -0.37 4.50 21.09; H94 2.05 3.63 21.17; H95 1.37 5.83 22.24", "the path's end": "Si5 1.92 5.54 17.70; Si14 1.92 3.34 16.89; Si17 0.01 6.65 16.90; Si18 3.83 6.65 16.90; Cl89 2.55 6.12 21.89; Ge91 1.37 4.50 22.70; H92 1.92 5.54 19.19; H93 0.02 4.57 22.02; H94 2.11 3.21 22.38; H95 1.28 4.74 24.20"}, "run_times": ["relaxations with the learned potential PET-MAD and D3(BJ) (90 atoms): 23 s on 8 vCPUs (AMD EPYC).", "search for the step's paths with the learned potential PET-MAD and D3(BJ) (95 atoms): 1,097 s on 16 vCPUs (AMD EPYC).", "r²SCAN+rVV10 relaxation in our DFT code, with the learned potential PET-MAD choosing the steps, 4 runs (90 to 95 atoms): 58 to 128 s each on 16 vCPUs (AMD EPYC).", "r²SCAN+rVV10 single point in our DFT code, with a search for lower electronic states, 7 runs (90 to 95 atoms): 98 to 126 s each on 16 vCPUs (AMD EPYC, Intel Xeon).", "r²SCAN+rVV10 relaxation of a molecule in our DFT code, with the learned potential PET-MAD choosing the steps, 2 runs (5 atoms): 18 to 24 s each on 8 vCPUs (AMD EPYC).", "r²SCAN+rVV10 single point of a molecule in our DFT code, with a search for lower electronic states, 2 runs (5 atoms): 19 to 65 s each on 8 vCPUs (AMD EPYC, Intel Xeon).", "r²SCAN+rVV10 search for saddles and their ends in our DFT code, with the learned potential PET-MAD choosing the steps (95 atoms): 806 s on 16 vCPUs (AMD EPYC).", "rev-vdW-DF2 single point of a molecule in our DFT code, with a search for lower electronic states, 2 runs (5 atoms): 11 to 26 s each on 8 vCPUs (AMD EPYC).", "RPBE single point of a molecule in our DFT code, with a search for lower electronic states, 2 runs (5 atoms): 6 to 29 s each on 8 vCPUs (AMD EPYC, Intel Xeon).", "HSE06-D3(BJ) single point of a molecule in our DFT code, with a search for lower electronic states, 2 runs (5 atoms): 16 to 26 s each on 8 vCPUs (AMD EPYC).", "rev-vdW-DF2 single point in our DFT code, with a search for lower electronic states (90 atoms): 84 s on 16 vCPUs (Intel Xeon).", "RPBE single point in our DFT code, with a search for lower electronic states (90 atoms): 53 s on 16 vCPUs (AMD EPYC).", "HSE06-D3(BJ) single point in our DFT code, with a search for lower electronic states (90 atoms): 14 s on one H200.", "rev-vdW-DF2 single points on 4 structures in our DFT code, with a search for lower electronic states (95 atoms): 352 s on 16 vCPUs (AMD EPYC).", "RPBE single points on 4 structures in our DFT code, with a search for lower electronic states (95 atoms): 226 s on 16 vCPUs (AMD EPYC).", "HSE06-D3(BJ) single points on 4 structures in our DFT code, with a search for lower electronic states (95 atoms): 65 s on one H200.", "r²SCAN+rVV10 force constants by finite differences in our DFT code, 5 runs (90 to 95 atoms): 239 to 743 s each on 16 vCPUs (AMD EPYC, Intel Xeon).", "r²SCAN+rVV10 force constants by finite differences in our DFT code, 2 runs (5 atoms): 53 to 110 s each on 8 vCPUs (AMD EPYC).", "single points of a molecule or a capped cluster in HSE06-D3(BJ), ωB97M-V, r²SCAN+rVV10, in a triple-zeta basis, in our DFT code, 7 runs (5 to 19 atoms): 4 to 22 s each on 8 vCPUs (AMD EPYC, Intel Xeon).", "CCSD(T) of a molecule or a capped cluster in a triple-zeta basis, with MP2 in a quadruple-zeta one, in our DFT code, 4 runs (5 to 14 atoms): 5 to 73 s each on 8 vCPUs (AMD EPYC, Intel Xeon).", "CCSD(T) of a molecule or a capped cluster in a triple-zeta basis, with MP2 in a quadruple-zeta one, in our DFT code, 3 runs (19 atoms): 68 to 104 s each on 16 vCPUs (AMD EPYC, Intel Xeon)."]}